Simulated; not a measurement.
{"formula": "PuO(CO3)", "space_group": "P6_3/mmc", "property": "band gap", "method": {"name": "HSE06, without phonons or spin–orbit coupling", "program": "dft", "known_error": "We have no test on such magnets, and in our tests on four magnetic dioxides of actinides HSE06 missed the measured gap by 0.3 eV on average."}, "notes": ["Whether the gap is direct is judged in the zone of the magnetic cell, which is twice as large as the crystal's primitive cell and folds its bands.", "Spin–orbit coupling, which is left out, splits a partly filled f shell, and may change this gap markedly.", "The remaining notes are on the crystal's structure and ground state.", "A partly filled 5f shell has several states in r²SCAN, and a calculation can end in one that is up to 0.1 eV per atom above the lowest, with another gap and another ranking of the magnetic orders.", "r²SCAN puts the filled 5f levels of plutonium too high and the empty ones too low, so the real gap may be much wider than r²SCAN's, as it was by 1.5 to 2 eV in our tests of three dioxides.", "r²SCAN can choose the wrong magnetic order, or give one to a crystal that really has none."], "caution": "Some of these results are doubtful; see the notes after them.", "values": {"band_gap_eV": 3.26, "gap_type": "indirect", "least_direct_gap_eV": 3.32, "band_gap_with_spin_orbit_eV": null}, "structure": {"cell": {"a": 4.999, "c": 8.258}, "sites": [["Pu", "2b", 0, 0, 0.25], ["C", "2c", "1/3", "2/3", 0.25], ["O", "2a", 0, 0, 0], ["O", "6h", 0.4812, 0.9624, 0.25]], "relaxed_in": "r²SCAN", "starting_structure": "a calculated one from the Alexandria database"}, "ground_state": {"method": "r²SCAN", "program": "dft", "energy_above_hull_meV_per_atom": 42, "band_gap_eV": 1.16, "band_gap_with_spin_orbit_eV": 1.04, "magnetic_order": "antiferromagnetic"}, "notes_on_the_results": {"notes": ["HSE06's state is the lower of two that were found with the d or f orbitals filled differently, by 1 meV per atom.", "HSE06 with spin–orbit coupling isn't set up here for magnets. The change that the coupling makes in r²SCAN would leave a gap of 3.14 eV, but what it does to this partly filled shell there needn't hold in HSE06.", "The remaining notes are on the crystal's structure and ground state.", "The ground state's moments on plutonium are the spins alone, without the orbital moments that spin–orbit coupling brings. The real moments on plutonium, and their order, may be quite different, or they may vanish.", "In its magnetic order, a distortion strains the crystal by up to 0.7% and shifts atoms by up to 0.02 Å, which is averaged out in the structure that is given."]}, "run_times": {"this_property": ["HSE06 single point with band energies, 2 runs (24 atoms, 36 k-points, bands at 6 k-points, spin-polarised): 8.7 to 15 min each on 16 vCPUs (Intel Xeon).", "PBEsol+U single point, 2 runs (24 atoms, 12 k-points, spin-polarised): 15 to 30 s each on 4 vCPUs (Intel Xeon).", "PBEsol+U search for the lowest filling of the orbitals (24 atoms, 12 k-points, spin-polarised, light settings): 5.6 min on 4 vCPUs (Intel Xeon).", "Together these used 6.8 vCPU-hours."]}}